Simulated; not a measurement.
{"formula": "C22H26F4I2N4O2", "space_group": "P-1", "property": "electric field gradients and quadrupole couplings", "method": {"name": "r²SCAN+rVV10", "program": "dft", "known_error": "In our tests on 74 crystals, 83 quadrupole couplings of various elements lay typically 10% from the measured ones, and within 25% four times in five, though small ones can be far off."}, "notes": ["The gradients are for atoms at rest. Vzz is the tensor's principal value of largest size. A coupling is the size of eQVzz/h, for the isotope's tabulated quadrupole moment Q (Stone, IAEA, INDC(NDS)-0833, 2021). A site's number counts its element's sites in the structure's order.", "Spin–orbit coupling is left out, which can move the gradients at and beside I. In our tests it moved some heavy elements' by next to nothing, and Bi's in Bi₂Se₃ by over half.", "Our tests had no ²H, and no ¹⁴N in a molecule. Where water or a CH₃, NH₃ or NH₄ group turns, a measured coupling is an average, and can be far smaller.", "The remaining notes are on the crystal's structure and ground state.", "In a crystal of molecules, the gap in r²SCAN+rVV10 was typically 35 to 45% narrower than by G₀W₀ in our tests.", "With spin–orbit coupling a gap in r²SCAN+rVV10 is usually too narrow, so it needn't be nearer the real one than the gap without."], "caution": "Some of these results are doubtful; see the notes after them.", "structure": {"cell": {"a": 4.834, "b": 5.032, "c": 24.199, "alpha": 86.18, "beta": 83.94, "gamma": 88.53}, "sites": [["C", "2i", 0.0275, 0.5105, 0.3841], ["C", "2i", 0.0553, 0.0962, 0.9756], ["C", "2i", 0.1467, 0.2436, 0.4038], ["C", "2i", 0.2223, 0.7886, 0.2081], ["C", "2i", 0.2708, 0.3103, 0.6848], ["C", "2i", 0.3164, 0.2642, 0.4528], ["C", "2i", 0.3014, 0.5757, 0.1758], ["C", "2i", 0.3682, 0.5663, 0.7671], ["C", "2i", 0.3593, 0.8232, 0.2544], ["C", "2i", 0.4145, 0.9927, 0.4755], ["C", "2i", 0.4313, 0.3581, 0.7323], ["H", "2i", -0.0241, 0.1052, 0.4154], ["H", "2i", 0.0603, 0.9256, 0.1958], ["H", "2i", 0.0968, 0.3975, 0.5815], ["H", "2i", 0.1929, 0.651, 0.3694], ["H", "2i", 0.1871, 0.7096, 0.6698], ["H", "2i", 0.192, 0.3647, 0.4861], ["H", "2i", 0.2031, 0.7101, 0.7591], ["H", "2i", 0.2026, 0.5446, 0.1386], ["H", "2i", 0.2776, 0.1576, 0.3695], ["H", "2i", 0.2329, 0.8678, 0.4882], ["H", "2i", 0.308, 0.9886, 0.2803], ["H", "2i", 0.4964, 0.3906, 0.4401], ["H", "2i", 0.4636, 0.1069, 0.5583], ["O", "2i", 0.2524, 0.0822, 0.6691], ["N", "2i", 0.1449, 0.5212, 0.6607], ["N", "2i", 0.4978, 0.5987, 0.812], ["I", "2i", 0.2506, 0.8833, 0.9049], ["F", "2i", 0.1572, 0.7521, 0.0412], ["F", "2i", 0.2427, 0.2555, 0.9927]], "relaxed_in": "r²SCAN+rVV10", "starting_structure": "a measured one from the Crystallography Open Database"}, "values": {"sites": {"C1": {"Vzz_1e21_V_per_m2": 2.94, "asymmetry": 0.07}, "C2": {"Vzz_1e21_V_per_m2": 3.05, "asymmetry": 0.9}, "C3": {"Vzz_1e21_V_per_m2": 0.59, "asymmetry": 0.93}, "C4": {"Vzz_1e21_V_per_m2": 3.1, "asymmetry": 0.03}, "C5": {"Vzz_1e21_V_per_m2": 3.28, "asymmetry": 0.36}, "C6": {"Vzz_1e21_V_per_m2": -0.31, "asymmetry": 0.62}, "C7": {"Vzz_1e21_V_per_m2": 3.46, "asymmetry": 0.63}, "C8": {"Vzz_1e21_V_per_m2": 2.94, "asymmetry": 0.5}, "C9": {"Vzz_1e21_V_per_m2": 3.82, "asymmetry": 0.12}, "C10": {"Vzz_1e21_V_per_m2": -0.39, "asymmetry": 0.29}, "C11": {"Vzz_1e21_V_per_m2": 2.2, "asymmetry": 0.56}, "H1": {"Vzz_1e21_V_per_m2": 2.7, "asymmetry": 0.04, "isotope": "2H", "quadrupole_coupling_size_MHz": 0.187, "highest_NQR_line_MHz": 0.142}, "H2": {"Vzz_1e21_V_per_m2": 2.86, "asymmetry": 0.06, "isotope": "2H", "quadrupole_coupling_size_MHz": 0.198, "highest_NQR_line_MHz": 0.151}, "H3": {"Vzz_1e21_V_per_m2": 2.67, "asymmetry": 0.06, "isotope": "2H", "quadrupole_coupling_size_MHz": 0.185, "highest_NQR_line_MHz": 0.141}, "H4": {"Vzz_1e21_V_per_m2": 2.69, "asymmetry": 0.06, "isotope": "2H", "quadrupole_coupling_size_MHz": 0.186, "highest_NQR_line_MHz": 0.142}, "H5": {"Vzz_1e21_V_per_m2": 3.16, "asymmetry": 0.2, "isotope": "2H", "quadrupole_coupling_size_MHz": 0.219, "highest_NQR_line_MHz": 0.175}, "H6": {"Vzz_1e21_V_per_m2": 2.72, "asymmetry": 0.03, "isotope": "2H", "quadrupole_coupling_size_MHz": 0.188, "highest_NQR_line_MHz": 0.142}, "H7": {"Vzz_1e21_V_per_m2": 2.79, "asymmetry": 0.09, "isotope": "2H", "quadrupole_coupling_size_MHz": 0.193, "highest_NQR_line_MHz": 0.149}, "H8": {"Vzz_1e21_V_per_m2": 2.74, "asymmetry": 0.07, "isotope": "2H", "quadrupole_coupling_size_MHz": 0.189, "highest_NQR_line_MHz": 0.145}, "H9": {"Vzz_1e21_V_per_m2": 2.68, "asymmetry": 0.03, "isotope": "2H", "quadrupole_coupling_size_MHz": 0.185, "highest_NQR_line_MHz": 0.14}, "H10": {"Vzz_1e21_V_per_m2": 2.72, "asymmetry": 0.03, "isotope": "2H", "quadrupole_coupling_size_MHz": 0.188, "highest_NQR_line_MHz": 0.142}, "H11": {"Vzz_1e21_V_per_m2": 2.86, "asymmetry": 0.04, "isotope": "2H", "quadrupole_coupling_size_MHz": 0.198, "highest_NQR_line_MHz": 0.15}, "H12": {"Vzz_1e21_V_per_m2": 2.74, "asymmetry": 0.02, "isotope": "2H", "quadrupole_coupling_size_MHz": 0.19, "highest_NQR_line_MHz": 0.143}, "H13": {"Vzz_1e21_V_per_m2": 2.68, "asymmetry": 0.02, "isotope": "2H", "quadrupole_coupling_size_MHz": 0.185, "highest_NQR_line_MHz": 0.14}, "O": {"Vzz_1e21_V_per_m2": -14.7, "asymmetry": 0.38, "isotope": "17O", "quadrupole_coupling_size_MHz": 9.12, "highest_NQR_line_MHz": 2.66}, "N1": {"Vzz_1e21_V_per_m2": -7.11, "asymmetry": 0.3, "isotope": "14N", "quadrupole_coupling_size_MHz": 3.52, "highest_NQR_line_MHz": 2.9}, "N2": {"Vzz_1e21_V_per_m2": -9.15, "asymmetry": 0.3, "isotope": "14N", "quadrupole_coupling_size_MHz": 4.52, "highest_NQR_line_MHz": 3.74}, "I": {"Vzz_1e21_V_per_m2": 121, "asymmetry": 0.01, "Vzz_axis": "towards a neighbouring C", "isotope": "127I", "quadrupole_coupling_size_MHz": 2014, "highest_NQR_line_MHz": 604}, "F1": {"Vzz_1e21_V_per_m2": 27.9, "asymmetry": 0.02}, "F2": {"Vzz_1e21_V_per_m2": 27.9, "asymmetry": 0.03}}}, "ground_state": {"method": "r²SCAN+rVV10", "program": "dft", "energy_above_hull_meV_per_atom": 264, "magnetic_order": "none"}, "notes_on_the_results": {"notes": ["By Löwdin's projections, I's p orbital along the axis of Vzz holds 1.06 electrons, and the two across it 1.95 each on average. These counts move charge from anions to cations, so they compare only between sites with like neighbours, and to about 0.03 electron. In our tests such counts followed large changes of a gradient, but not always those of about 10%.", "Where the asymmetry is near 1, Vzz's sign and axis say little.", "The remaining notes are on the crystal's structure and ground state.", "Its volume ends 5% smaller than in the measured structure from which it began. The calculation leaves out thermal and zero-point expansion."]}, "run_times": {"this_property": ["r²SCAN+rVV10 single point with electric field gradients (60 atoms, 80 k-points): 39 s on 16 vCPUs (Intel Xeon).", "r²SCAN+rVV10 single point (60 atoms, 80 k-points): 61 s on 16 vCPUs (Intel Xeon).", "Together these used 27 vCPU-minutes."]}}